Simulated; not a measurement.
{"formula": "V3NiC", "space_group": "P2_1/m", "property": "plasma frequency and Fermi velocity", "method": {"name": "r²SCAN", "program": "The DFT code and BoltzTraP2 26.3.1", "known_error": "In our tests on 28 metals, its plasma frequencies missed the measured ones by 13% in the median and were mostly too high, most of all in the magnets Fe and FeSn, at 1.7 and 2.6 times the measured."}, "notes": ["BoltzTraP2 interpolated the bands from 494 irreducible k-points. The sums over the Fermi surface are at 300 K, without spin–orbit coupling. The plasma frequency is Drude's, unscreened. All electrons are taken to have one mean free path λ, which isn't calculated. Correlations that make electrons heavier are left out.", "These are the figures of the magnetic order that is given, and can change much with that order."], "caution": "The crystal's structure or ground state is in some doubt; see the notes after the results.", "values": {"plasma_frequency_eV": 2.66, "rms_fermi_velocity_1e5_m_per_s": 2.02, "resistivity_times_mean_free_path_1e-16_ohm_m2": 16.3, "lowest_plasma_frequency_eV": 2.02, "highest_plasma_frequency_eV": 3.25, "resistivity_times_mean_free_path_along_best_axis_1e-16_ohm_m2": 11.8, "resistivity_times_mean_free_path_along_worst_axis_1e-16_ohm_m2": 24.8, "spin_polarisation_of_current_percent": 7}, "structure": {"cell": {"a": 5.452, "b": 2.874, "c": 7.721, "beta": 110.66}, "sites": [["V", "2e", 0.1038, 0.25, 0.418], ["V", "2e", 0.3099, 0.25, 0.8409], ["V", "2e", 0.8173, 0.25, 0.8639], ["Ni", "2e", 0.5488, 0.25, 0.3832], ["C", "2e", 0.9334, 0.25, 0.1406]], "relaxed_in": "r²SCAN", "starting_structure": "a calculated one from the Alexandria database"}, "ground_state": {"method": "r²SCAN", "program": "dft", "energy_above_hull_meV_per_atom": 118, "magnetic_order": "ferromagnetic", "kind_of_order_is_decided_in_this_method": false}, "notes_on_the_results": {"notes": ["The plasma frequency is 3.25 eV along b, 2.57 at 12° from [10−1] and 2.02 at 9° from [101], with a root mean square of 2.66.", "The resistivity times λ is 11.8 × 10⁻¹⁶ Ω m² along b, 17.0 at 12° from [10−1] and 24.8 at 9° from [101], with a harmonic mean of 16.3.", "The mean plasma frequency is 1.95 eV for the majority spin and 1.81 eV for the minority spin, which add in squares. In these sums the two spins have 0.38 and 0.38 states per eV and atom, with root-mean-square velocities of 2.09 and 1.94 × 10⁵ m/s. With one relaxation time, the current's spin polarisation is 7%, in favour of the majority spin.", "The remaining notes are on the crystal's structure and ground state.", "The magnetic order is undecided, since the lowest states are too close to rank with confidence. DFT often gives a metal weak moments that the real one lacks, so this one's may not be real."]}, "run_times": {"this_property": ["r²SCAN single point with band energies, 3 runs (10 atoms, 770 k-points, spin-polarised): from 23 s (bands at 320 k-points) to 68 s (bands at 494 k-points) on 16 vCPUs, summing to 2.4 min.", "BoltzTraP2, band interpolation and Boltzmann transport, 2 runs (10 atoms, 16 bands): 7 s (198 irreducible k-points) and 7 s (494 irreducible k-points) on 4 vCPUs (AMD EPYC).", "Together these used 40 vCPU-minutes."]}}